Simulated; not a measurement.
{"formula": "Ti2MnAg", "space_group": "P4/mmm", "property": "magnetic ground state among collinear orders", "method": {"name": "r²SCAN", "program": "dft", "known_error": "On metals of V to Ni other than oxides and halides in our tests, it told rightly whether a magnet has a net moment or is an antiferromagnet in 82 of 96, made strong magnets' net moments 14% too large on average, and gave moments to 13 of 22 that have no magnetic order. Its competing phases and elements may have used any of our builds. Put on one zero, their energies agreed within 0.13 meV per atom in nine of ten, but about one magnetic run in fifty ended in another state."}, "structure": {"cell": {"a": 2.954, "c": 6.943}, "sites": [["Ti", "2g", 0, 0, 0.2052], ["Mn", "1c", 0.5, 0.5, 0], ["Ag", "1d", 0.5, 0.5, 0.5]], "relaxed_in": "r²SCAN", "starting_structure": "a calculated one from the Alexandria database"}, "values": {"magnetic_order": "none", "kind_of_order_is_decided_in_this_method": true, "net_moment_μB_per_formula_unit": 0.0}, "ground_state": {"method": "r²SCAN", "program": "dft", "energy_above_hull_meV_per_atom": 33}, "notes_on_the_results": {"notes": ["No lower state came from starting with parallel or opposed spins."]}}